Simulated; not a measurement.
{"stack_from_the_bottom_up": "Mo(110) | 15 atomic planes of Ta-terminated rock-salt TaN(111) | Mo(110)", "subject": "The electrical resistance and the adhesion of a thin crystalline layer between two conductors, as at the floor of a via in a chip's wiring.", "series": ["Conductors on both sides of 15 atomic planes of Ta-terminated rock-salt TaN(111) (what changes is the conductor, and with it the match of the lattices)", "Films of Ta-terminated rock-salt TaN(111) between two crystals of Mo(110) (what changes is the film's thickness)"], "method": {"structure": "Plane-wave PAW r²SCAN in our DFT code, at 0 K, with a smooth cutoff centred on 510 eV and no spin–orbit coupling. The slab has 135 atoms and 42 Å², with vacuum beyond it and a dipole correction. Its crystals share one plane lattice, at which each bulk was relaxed along the normal. Each lead's outer planes keep that bulk's spacing, and the upper ones move as one block. The rest was relaxed with 20 k-points in the plane and 0.2 eV of Gaussian smearing, without spin.", "search": "The learned potentials PET-MAD-XS and PET-MAD proposed forms, in 360 relaxations and short anneals. Those varied each crystal's translation and twin, and the number of each lead's atoms at its face (by whole formula units), which come from or go to its bulk. 2 of 2 independent searches ended within 0.01 J/m² of PET-MAD's lowest. r²SCAN relaxed 3 forms, and the lowest that kept both leads' crystals whole is given. The faces, their terminations and orientation, and the repeat were chosen, and not searched. The interfaces were kept sharp, so mixing and reaction weren't tried. A separate search, which let N move, follows the structure.", "resistance": "Landauer transmission at zero bias between two semi-infinite perfect crystals, from plane-wave PAW DFT in our DFT code, in r²SCAN, PBEsol and LAK (the meta-GGA of Lebeda, Aschebrock and Kümmel), all on one structure. The junction's potential comes from a slab of 195 atoms, with about 15 Å or more of each crystal, k-points that span 38 Å or more, a Gaussian smearing of 0.1 eV and no search for lower electronic states. Each crystal's potential comes from a bulk run of its own. The plane waves fade out smoothly around 510 eV in r²SCAN, 480 eV in PBEsol and 570 eV in LAK. The conductance per area, G, is averaged over the electrons' energies at 300 K, with the atoms at rest, and is summed over 110 inequivalent k-points in r²SCAN, on a fixed mesh of 18×12. With G₁ and G₂ the perfect crystals' ballistic conductances, the specific resistance is 1/G − (1/G₁ + 1/G₂)/2, a formula that takes the arriving electrons' directions to be randomised. 1 fΩ m² is 10⁻¹⁵ Ω m².", "adhesion": "The work of adhesion parts two materials. A bare lead is left with a perfect, pure face, for which any atoms come from or go to its bulk, and a film stays on its other side. The stack has the same layers from both ends, so only its upper side was parted. Each half keeps the stack's plane lattice, and was shaken and relaxed by r²SCAN, with no search for reconstructions. The energies are single points with 40 k-points and 0.15 eV of smearing, extrapolated to none, each with a search for lower electronic states, which tries other magnetic orders in r²SCAN only. PBEsol and RPBE use r²SCAN's structures, scaled evenly to their own mean volume of the two leads."}, "checks_and_errors": {"resistance": "This method missed its lab check. On sharp joins of 27 pairs of elemental metals, the main method differed from the resistances measured in cold, mostly sputtered multilayers by a factor of 1.8 on average, with 16 too high, and several off by over threefold. A magnet counted by a quarter of the sum of its two spins' resistances. Without the 4 pairs that mix most in those samples the mean factor was 1.6. Where two pairs' measurements differ by over 75%, it ordered them rightly 83% of the time. Through a layer of h-BN it was many orders of magnitude under the one measurement, whose transferred sheet may not have been in clean contact. We found no usable measurement for a conducting liner, a residue or a compound's join. As a second code, SIESTA with TBtrans repeated 88 of our smaller junctions in PBEsol, on the same structures and by the same formula. Of those, 53 had a liner or residue, and 81 were drawn at random. It gave no result on 2 more. It hadn't finished 2 more. Our DFT code's whole resistance differed from SIESTA's by a median 1.9%, and by at most 17%.", "adhesion": "Works of adhesion missed our lab check, on 12 similar pairs, nearly all with Cu. Clean cells at 0 K differed from the measurements, most of which were made hot, by 99% of their size on average (10 too high).", "our_tests_of_these_stacks": "In 12 stacks, longer leads with refined k-points moved the resistance by under 4%, but by 9% through graphene. In eight, denser k-points moved the work by under 1%. Relaxing 4 Å more of each lead moved the work by up to 3%, and the resistance by up to 4% in six joins and by 5, 9 and 21% through three crystalline films. In 11 such stacks drawn at random, a search of twice the effort from another seed found a form over 0.01 J/m² lower once, by 0.08 J/m². The match matters more: Mo(001) | TiN(001) | Mo(001) had about three times the resistance and twice the adhesion with Mo[100] along TiN[110], atom for atom, as with their cube axes aligned, at 8:9 cells.", "limits": "The film has no vacancies or grain boundaries, and its atoms are at rest, so it lacks a real film's own resistivity, and its resistance needn't rise with its thickness. A real liner is often amorphous, off its formula or oxidised. A small repeat has no widely spaced misfit dislocations, and fixes the crystals' orientation and strain. The given work keeps TaN's Ta face ideal, both in the stack and bare, though the bare face is only a local minimum. "}, "layers_in_r²SCAN": {"lower Mo": {"crystal": "bcc", "surface_cells": 6, "principal_strains_in_the_plane_percent": [0.2, -0.4], "strain_along_the_normal_percent": 0.1}, "TaN": {"crystal": "rock salt", "surface_cells": 5, "principal_strains_in_the_plane_percent": [0.9, -0.5], "height_from_its_lowest_atom_to_its_highest_A": 17.93, "mean_and_largest_distance_of_an_atom_from_its_crystal's_site_A": [0.32, 0.6], "least_angle_between_its_closest_rows_of_metal_atoms_and_those_of_the_crystal_below_deg": 19}, "upper Mo": {"crystal": "bcc", "surface_cells": 6, "principal_strains_in_the_plane_percent": [0.2, -0.4], "strain_along_the_normal_percent": 0.1, "least_angle_between_its_closest_rows_of_metal_atoms_and_those_of_the_crystal_below_deg": 19}, "atoms_added_to_the_lower_and_the_upper_lead's_perfect_face": [0, 0]}, "resistance": {"by_method": {"r²SCAN": {"specific_resistance_fOhm_m2": 2.98, "conductance_per_fOhm_m2": 0.2607, "perfect_crystal's_ballistic_conductance_per_fOhm_m2": 1.17, "percent_of_channels_reflected": 77.8, "change_in_the_resistance_on_every_other_k_point_percent": -0.3}, "PBEsol": {"specific_resistance_fOhm_m2": 2.72, "conductance_per_fOhm_m2": 0.2825, "perfect_crystal's_ballistic_conductance_per_fOhm_m2": 1.22, "percent_of_channels_reflected": 76.9, "change_in_the_resistance_on_every_other_k_point_percent": -2.2}, "LAK": {"specific_resistance_fOhm_m2": 3.14, "conductance_per_fOhm_m2": 0.2476, "perfect_crystal's_ballistic_conductance_per_fOhm_m2": 1.11, "percent_of_channels_reflected": 77.7, "change_in_the_resistance_on_every_other_k_point_percent": 1.1}}, "range_across_methods_as_percent_of_their_mean": 14.2, "what_it_adds_to_a_via_of_10_by_10_nm_in_r²SCAN_ohm": 29.8}, "adhesion": {"TaN | upper Mo": {"work_of_adhesion_J_m2": {"r²SCAN": 5.23, "PBEsol": 5.43, "RPBE": 4.58}, "work_functions_of_the_parted_faces_in_r²SCAN_eV": {"lower half": 4.95, "upper half": 4.53}}}, "with_copper_for_comparison": {"Cu(111) | 15 atomic planes of Ta-terminated rock-salt TaN(111) | Cu(111)": {"specific_resistance_fOhm_m2": {"r²SCAN": 3.94, "PBEsol": 3.67, "LAK": 4.08}, "work_of_adhesion_J_m2": {"r²SCAN": 4.04, "PBEsol": 4.31, "RPBE": 3.33}, "notes": ["These values are for the TaN's ideal Ta face. The lowest form that we found with N moved out from beneath such a face (2 N at the lower face and 2 N at the upper face, where each plane has 9 sites) is 0.49 J/m² lower in r²SCAN (6% of the two interfaces' summed works). Its resistance in fΩ m² is 5.26 in r²SCAN, 4.79 in PBEsol and 5.41 in LAK. Parting that form where it has such N takes 2.99 and 3.05 J/m² in r²SCAN, counted to bare TaN that keeps the moved N, and not to the ideal bare face, which mostly lies higher. That form also has another number of atoms at a conductor's face."]}}, "bonds_and_charges_in_r²SCAN": {"lower Mo | TaN": {"spacing_of_the_two_first_layers_A": 2.39, "their_ranges_of_heights_A": [0.03, 0.17], "pairs_of_the_two_materials": {"Mo-N": {"shortest_A": 3.74}, "Mo-Ta": {"shortest_A": 2.63, "within_3.48_A": {"per_nm2": 40.4, "mean_A": 3.01}}}, "atoms_at_the_interface": {"lower Mo": {"Mo": {"atoms": 6, "mean_bader_charge_e": -0.13}}, "TaN": {"Ta": {"atoms": 5, "mean_bader_charge_e": 1.04}}}}, "TaN | upper Mo": {"spacing_of_the_two_first_layers_A": 2.39, "their_ranges_of_heights_A": [0.17, 0.03], "pairs_of_the_two_materials": {"N-Mo": {"shortest_A": 3.75}, "Ta-Mo": {"shortest_A": 2.63, "within_3.48_A": {"per_nm2": 40.4, "mean_A": 3.01}}}, "atoms_at_the_interface": {"TaN": {"Ta": {"atoms": 5, "mean_bader_charge_e": 1.04}}, "upper Mo": {"Mo": {"atoms": 6, "mean_bader_charge_e": -0.13}}}}, "the leads' deeper relaxed planes": {"lower Mo": {"Mo": {"atoms": 12, "mean_bader_charge_e": 0.01}}, "upper Mo": {"Mo": {"atoms": 12, "mean_bader_charge_e": 0.01}}}, "net_bader_charge_e_per_nm2": {"lower Mo": -1.9, "TaN": 3.7, "upper Mo": -1.9}}, "notes": ["These values are for the TaN's ideal Ta face. The lowest form that we found with N moved out from beneath such a face (2 N at the lower face and 2 N at the upper face, where each plane has 5 sites) is 1.08 J/m² lower in r²SCAN (10% of the two interfaces' summed works). Its resistance in fΩ m² is 4.3 in r²SCAN, 3.93 in PBEsol and 4.5 in LAK. Parting that form where it has such N takes 3.89 J/m² in r²SCAN, counted to bare TaN that keeps the moved N, and not to the ideal bare face, which mostly lies higher.", "The TaN is buckled or distorted, with its atoms 0.3 Å from its crystal's sites on average, and up to 0.6 Å."], "structure": {"about": "The relaxed slab. Its first 12 atoms and its next 12 are perfect crystal, which the lower and the upper lead continue.", "cell_A": [[5.4331, 0.0, 0.0], [-2.7166, 7.7359, 0.0], [0.0, 0.0, 54.0]], "atoms_A": [["Mo", -1.811, 5.157, 8.73], ["Mo", 0.0, 0.0, 8.73], ["Mo", -0.906, 2.579, 8.73], ["Mo", 0.906, 5.157, 8.73], ["Mo", 2.717, 0.0, 8.73], ["Mo", 1.811, 2.579, 8.73], ["Mo", -0.906, 6.447, 6.5], ["Mo", 0.906, 1.289, 6.5], ["Mo", 0.0, 3.868, 6.5], ["Mo", 1.811, 6.447, 6.5], ["Mo", 3.622, 1.289, 6.5], ["Mo", 2.717, 3.868, 6.5], ["Mo", 4.155, 3.001, 44.646], ["Mo", 3.249, 5.58, 44.646], ["Mo", 5.061, 0.422, 44.646], ["Mo", 1.438, 3.001, 44.646], ["Mo", 0.533, 5.58, 44.646], ["Mo", 2.344, 0.422, 44.646], ["Mo", 3.249, 1.712, 46.877], ["Mo", 2.344, 4.29, 46.877], ["Mo", 1.438, 6.869, 46.877], ["Mo", 0.533, 1.712, 46.877], ["Mo", -0.373, 4.29, 46.877], ["Mo", -1.278, 6.869, 46.877], ["Mo", 0.863, 1.279, 15.441], ["Mo", 0.065, 3.901, 15.439], ["Mo", -0.96, 6.53, 15.412], ["Mo", 3.643, 1.288, 15.41], ["Mo", 2.793, 3.816, 15.421], ["Mo", 1.736, 6.365, 15.428], ["Mo", 1.814, 2.577, 13.177], ["Mo", 0.905, 5.152, 13.203], ["Mo", 2.712, 0.001, 13.189], ["Mo", -0.891, 2.569, 13.186], ["Mo", -1.807, 5.156, 13.183], ["Mo", 5.42, 0.009, 13.177], ["Mo", 2.72, 3.866, 10.971], ["Mo", 1.809, 6.447, 10.963], ["Mo", 3.622, 1.289, 10.959], ["Mo", 0.002, 3.869, 10.961], ["Mo", -0.906, 6.445, 10.968], ["Mo", 0.907, 1.29, 10.962], ["Ta", -0.485, 5.779, 17.887], ["Ta", 1.994, 4.337, 17.87], ["Ta", -0.699, 2.736, 17.721], ["Ta", 2.13, 1.181, 17.848], ["Ta", 2.211, 7.497, 17.753], ["N", 3.811, 4.258, 18.997], ["N", 1.205, 2.743, 19.049], ["N", 4.14, 1.24, 19.2], ["N", -1.532, 7.362, 19.084], ["N", 1.385, 5.958, 19.162], ["Ta", 3.231, 5.801, 20.423], ["Ta", 0.234, 4.365, 20.231], ["Ta", 3.034, 2.748, 20.404], ["Ta", 0.561, 1.237, 20.462], ["Ta", 0.325, 7.456, 20.211], ["N", 2.03, 4.362, 21.459], ["N", -0.497, 2.776, 21.614], ["N", 2.53, 1.132, 21.751], ["N", 2.176, 7.378, 21.523], ["N", -0.329, 5.929, 21.694], ["Ta", 1.517, 5.819, 22.953], ["Ta", -1.483, 4.368, 22.77], ["Ta", 1.446, 2.726, 22.767], ["Ta", 4.318, 1.129, 23.016], ["Ta", -1.406, 7.493, 22.832], ["N", 0.37, 4.243, 23.977], ["N", 3.282, 2.784, 24.124], ["N", 0.799, 1.301, 24.313], ["N", 0.45, 7.38, 24.078], ["N", -1.993, 5.929, 24.238], ["Ta", -0.116, 5.807, 25.447], ["Ta", 2.272, 4.423, 25.297], ["Ta", -0.315, 2.785, 25.501], ["Ta", 2.639, 1.233, 25.533], ["Ta", 2.372, 7.478, 25.343], ["N", -1.342, 4.406, 26.51], ["N", 1.623, 2.788, 26.685], ["N", 4.587, 1.171, 26.86], ["N", -1.185, 7.371, 26.586], ["N", 1.714, 5.942, 26.784], ["Ta", -1.844, 5.835, 28.027], ["Ta", 0.606, 4.343, 27.837], ["Ta", 3.561, 2.792, 27.87], ["Ta", 0.973, 1.154, 28.073], ["Ta", 0.645, 7.506, 27.923], ["N", 2.446, 4.276, 29.057], ["N", -0.037, 2.792, 29.247], ["N", 2.875, 1.334, 29.393], ["N", 2.522, 7.383, 29.132], ["N", 0.078, 5.933, 29.292], ["Ta", 1.934, 5.819, 30.538], ["Ta", -1.073, 4.447, 30.354], ["Ta", 1.8, 2.851, 30.604], ["Ta", 4.728, 1.209, 30.6], ["Ta", -0.989, 7.493, 30.417], ["N", 0.715, 4.444, 31.619], ["N", 3.743, 2.8, 31.757], ["N", 1.215, 1.215, 31.911], ["N", 0.857, 7.383, 31.677], ["N", -1.647, 5.935, 31.847], ["Ta", 0.203, 5.856, 33.16], ["Ta", 2.684, 4.34, 32.909], ["Ta", 0.211, 2.829, 32.968], ["Ta", 3.01, 1.211, 33.14], ["Ta", 2.731, 7.511, 32.948], ["N", -0.895, 4.336, 34.171], ["N", 2.04, 2.833, 34.323], ["N", 4.868, 1.319, 34.374], ["N", -0.857, 7.354, 34.209], ["N", 2.061, 5.95, 34.287], ["Ta", -1.682, 5.816, 35.618], ["Ta", 1.116, 4.395, 35.523], ["Ta", 3.945, 2.841, 35.65], ["Ta", 1.251, 1.239, 35.502], ["Ta", 1.013, 7.533, 35.483], ["Mo", 1.493, 6.785, 37.958], ["Mo", 3.185, 1.677, 37.933], ["Mo", 2.386, 4.299, 37.931], ["Mo", -1.204, 6.947, 37.944], ["Mo", 0.457, 1.761, 37.951], ["Mo", -0.393, 4.289, 37.962], ["Mo", 0.539, 5.577, 40.184], ["Mo", 2.345, 0.426, 40.17], ["Mo", 1.437, 3.0, 40.195], ["Mo", 3.264, 5.568, 40.196], ["Mo", 5.057, 0.422, 40.189], ["Mo", 4.141, 3.009, 40.187], ["Mo", -0.373, 4.29, 42.415], ["Mo", -1.276, 6.868, 42.412], ["Mo", 0.53, 1.713, 42.404], ["Mo", 2.343, 4.289, 42.413], ["Mo", 1.439, 6.869, 42.407], ["Mo", 3.248, 1.71, 42.414]]}, "forms_with_N_moved_into_an_interface": {"method": "A separate search moved N from the plane just beneath either Ta face into the interface, and left vacancies. An N counts as moved if it ends beyond the outer Ta plane's mean height. In 225 relaxations, the learned potentials PET-MAD-XS and PET-MAD varied how many moved, their places and the crystals' translation. r²SCAN relaxed their lowest form for 4 counts of moved N. The share between the two faces is the potentials' choice, and an energy covers both. N wasn't taken from deeper planes or dissolved in a neighbour, so a lower form may well exist, and no barrier was calculated. The single points, transmissions and partings are made as for the given form, and the last two only where this one is lower.", "r²SCAN_energy_over_the_lowest_ideal_form_on_the_relaxations'_k_points_J_m2": {"1 N at the lower face and 0 at the upper": -0.39, "2 N at the lower face and 1 at the upper": -0.92, "2 N at the lower face and 2 at the upper": -1.07, "3 N at the lower face and 2 at the upper": -0.84}, "the_lowest": {"form": "At lower Mo | TaN, 2 N, for a plane's 5, lie 1.1 Å beyond the mean height of the TaN's outer Ta plane, and 2.1 Å from the nearest atom (Mo) of the other material. At TaN | upper Mo, 2 N, for a plane's 5, lie 1.1 Å beyond the mean height of the TaN's outer Ta plane, and 2.1 Å from the nearest atom (Mo) of the other material.", "single_point_energy_over_the_given_form_J_m2": {"r²SCAN": -1.08, "PBEsol": -0.98, "RPBE": -1.0}, "specific_resistance_fOhm_m2": {"r²SCAN": 4.3, "PBEsol": 3.93, "LAK": 4.5}, "work_of_adhesion_with_the_moved_N_left_on_the_TaN_J_m2": {"lower Mo | TaN": {"r²SCAN": 3.89, "PBEsol": 4.22, "RPBE": 3.22}, "TaN | upper Mo": {"r²SCAN": 3.89, "PBEsol": 4.22, "RPBE": 3.22}}, "notes": ["Its work is counted to a bare face that keeps that N, whereas the given form's is counted to the ideal one. So it can be the smaller though this stack is lower, and a cut that takes the N from the TaN wasn't tried.", "The TaN's distortion and the other material's face can change too, so the changes in energy and resistance needn't be the moved N's alone."], "structure": {"about": "The relaxed slab. Its first 12 atoms and its next 12 are perfect crystal, which the lower and the upper lead continue.", "cell_A": [[5.4331, 0.0, 0.0], [-2.7166, 7.7359, 0.0], [0.0, 0.0, 54.0]], "atoms_A": [["Mo", -1.811, 5.157, 8.73], ["Mo", 0.0, 0.0, 8.73], ["Mo", -0.906, 2.579, 8.73], ["Mo", 0.906, 5.157, 8.73], ["Mo", 2.717, 0.0, 8.73], ["Mo", 1.811, 2.579, 8.73], ["Mo", -0.906, 6.447, 6.5], ["Mo", 0.906, 1.289, 6.5], ["Mo", 0.0, 3.868, 6.5], ["Mo", 1.811, 6.447, 6.5], ["Mo", 3.622, 1.289, 6.5], ["Mo", 2.717, 3.868, 6.5], ["Mo", 0.706, 1.593, 44.836], ["Mo", -0.199, 4.172, 44.836], ["Mo", -1.105, 6.751, 44.836], ["Mo", 3.423, 1.593, 44.836], ["Mo", 2.517, 4.172, 44.836], ["Mo", 1.612, 6.751, 44.836], ["Mo", 5.234, 0.304, 47.067], ["Mo", 4.328, 2.883, 47.067], ["Mo", 3.423, 5.461, 47.067], ["Mo", 2.517, 0.304, 47.067], ["Mo", 1.612, 2.883, 47.067], ["Mo", 0.706, 5.461, 47.067], ["Mo", 0.905, 1.175, 15.534], ["Mo", 0.012, 3.807, 15.558], ["Mo", -0.895, 6.418, 15.403], ["Mo", 3.568, 1.391, 15.433], ["Mo", 2.791, 3.914, 15.241], ["Mo", 1.747, 6.452, 15.437], ["Mo", 1.8, 2.587, 13.204], ["Mo", 0.888, 5.155, 13.162], ["Mo", 2.716, 0.009, 13.226], ["Mo", -0.874, 2.562, 13.195], ["Mo", -1.799, 5.17, 13.178], ["Mo", 5.423, 0.011, 13.192], ["Mo", 2.716, 3.865, 10.96], ["Mo", 1.807, 6.452, 10.969], ["Mo", 3.619, 1.294, 10.971], ["Mo", -0.002, 3.866, 10.96], ["Mo", -0.91, 6.452, 10.956], ["Mo", 0.908, 1.281, 10.96], ["Ta", 2.853, 6.474, 17.979], ["Ta", 0.104, 4.94, 18.019], ["Ta", 2.761, 3.358, 17.953], ["Ta", 0.018, 1.809, 18.054], ["Ta", 2.803, 0.283, 17.906], ["N", 1.814, 4.874, 16.845], ["N", -0.858, 3.397, 19.24], ["N", 1.899, 1.807, 19.223], ["N", 4.677, 0.304, 16.864], ["N", -0.841, 6.5, 19.245], ["Ta", 1.036, 6.466, 20.336], ["Ta", 3.526, 4.926, 20.373], ["Ta", 1.07, 3.518, 20.374], ["Ta", 3.769, 1.69, 20.398], ["Ta", 0.824, 0.288, 20.379], ["N", -0.018, 4.906, 21.605], ["N", 2.841, 3.347, 21.715], ["N", 0.213, 1.882, 21.773], ["N", 2.7, 0.258, 21.615], ["N", 2.92, 6.484, 21.779], ["Ta", -0.565, 6.453, 22.984], ["Ta", 1.793, 4.999, 22.927], ["Ta", -0.8, 3.363, 23.056], ["Ta", 2.143, 1.811, 23.085], ["Ta", 4.553, 0.262, 22.932], ["N", 3.661, 5.01, 24.054], ["N", 1.132, 3.362, 24.253], ["N", 4.063, 1.753, 24.4], ["N", 1.007, 0.22, 24.102], ["N", 1.231, 6.502, 24.411], ["Ta", 3.122, 6.425, 25.569], ["Ta", 0.101, 4.91, 25.422], ["Ta", 3.063, 3.395, 25.415], ["Ta", 0.486, 1.725, 25.598], ["Ta", 2.858, 0.331, 25.485], ["N", 1.965, 4.851, 26.644], ["N", -0.553, 3.376, 26.785], ["N", 2.362, 1.9, 26.926], ["N", 4.744, 0.248, 26.689], ["N", -0.417, 6.504, 26.88], ["Ta", 1.47, 6.421, 28.085], ["Ta", -1.592, 5.027, 27.972], ["Ta", 1.265, 3.357, 28.155], ["Ta", 4.226, 1.842, 28.148], ["Ta", 1.206, 0.327, 28.001], ["N", 0.265, 4.998, 29.169], ["N", 3.195, 3.39, 29.317], ["N", 0.667, 1.742, 29.516], ["N", 3.097, 0.25, 29.159], ["N", -2.113, 6.532, 29.467], ["Ta", -0.225, 6.49, 30.638], ["Ta", 2.185, 4.941, 30.485], ["Ta", -0.306, 3.389, 30.514], ["Ta", 2.535, 1.753, 30.643], ["Ta", 4.892, 0.299, 30.586], ["N", -1.319, 4.87, 31.797], ["N", 1.486, 3.405, 31.855], ["N", 4.345, 1.846, 31.965], ["N", 1.407, 0.268, 31.79], ["N", 1.627, 6.494, 31.955], ["Ta", -1.93, 6.464, 33.19], ["Ta", 0.559, 5.062, 33.172], ["Ta", 3.258, 3.234, 33.196], ["Ta", 0.802, 1.826, 33.196], ["Ta", 3.291, 0.286, 33.233], ["N", 2.429, 4.946, 34.346], ["N", -0.247, 3.354, 34.329], ["N", 2.513, 1.878, 36.724], ["N", 5.168, 0.252, 34.325], ["N", -0.349, 6.448, 36.705], ["Ta", 1.524, 6.47, 35.664], ["Ta", -1.124, 4.942, 35.515], ["Ta", 1.566, 3.394, 35.615], ["Ta", 4.224, 1.812, 35.55], ["Ta", 1.474, 0.278, 35.59], ["Mo", 3.423, 5.577, 38.034], ["Mo", 5.222, 0.334, 38.166], ["Mo", 4.316, 2.945, 38.011], ["Mo", 0.759, 5.361, 38.135], ["Mo", 2.58, 0.3, 38.131], ["Mo", 1.536, 2.838, 38.327], ["Mo", 2.527, 4.165, 40.364], ["Mo", 1.611, 6.743, 40.342], ["Mo", 3.439, 1.596, 40.405], ["Mo", -0.231, 4.189, 40.373], ["Mo", -1.095, 6.74, 40.376], ["Mo", 0.693, 1.582, 40.39], ["Mo", 1.612, 2.886, 42.607], ["Mo", 0.709, 5.457, 42.597], ["Mo", 2.521, 0.299, 42.598], ["Mo", 4.33, 2.885, 42.607], ["Mo", 3.42, 5.47, 42.607], ["Mo", 5.238, 0.298, 42.611]]}}}, "run_times": ["r²SCAN relaxation of a bulk crystal, in our DFT code, 2 runs (1 to 2 atoms): 5 to 6 s each on 8 vCPUs (AMD EPYC).", "r²SCAN relaxation of the bulk crystals on their common plane lattice, in our DFT code (2 atoms): 66 s on 8 vCPUs (AMD EPYC).", "search for the stack's forms with the learned potentials PET-MAD-XS and PET-MAD, 2 runs (135 atoms): 798 to 1,007 s each on 16 vCPUs (AMD EPYC).", "r²SCAN relaxation of the stack, in our DFT code, 3 runs (135 atoms): 106 to 238 s each on one H200.", "r²SCAN single point, in our DFT code, 2 runs (105 to 135 atoms): 105 to 154 s each on one H200.", "r²SCAN relaxation of one of the parted halves, in our DFT code (105 atoms): 34 s on one H200.", "PBEsol relaxation of a bulk crystal, in our DFT code (1 atoms): 5 s on 8 vCPUs (AMD EPYC).", "PBEsol single point, in our DFT code, 2 runs (105 to 135 atoms): 57 to 77 s each on one H200.", "RPBE relaxation of a bulk crystal, in our DFT code (1 atoms): 5 s on 8 vCPUs (AMD EPYC).", "RPBE single point, in our DFT code, 2 runs (105 to 135 atoms): 57 to 71 s each on one H200.", "r²SCAN relaxation of one of the parted halves, in our DFT code, 3 runs (30 atoms): 58 to 95 s each on 16 vCPUs (AMD EPYC, Intel Xeon).", "r²SCAN single point, in our DFT code, 3 runs (30 atoms): 570 to 1,023 s each on 16 vCPUs (AMD EPYC, Intel Xeon).", "PBEsol single point, in our DFT code, 3 runs (30 atoms): 237 to 418 s each on 16 vCPUs (AMD EPYC).", "RPBE single point, in our DFT code, 3 runs (30 atoms): 244 to 373 s each on 16 vCPUs (AMD EPYC).", "r²SCAN transmission in our DFT code (195 atoms): 83 s on one H200.", "PBEsol transmission in our DFT code (195 atoms): 77 s on one H200.", "LAK transmission in our DFT code (195 atoms): 102 s on one H200.", "search for forms with N moved into an interface with the learned potentials PET-MAD-XS and PET-MAD (135 atoms): 353 s on 16 vCPUs (Intel Xeon).", "r²SCAN relaxation of the stack, in our DFT code, 4 runs (135 atoms): 85 to 127 s each on one H100.", "r²SCAN single point, in our DFT code, 3 runs (105 to 135 atoms): 130 to 150 s each on one H100.", "PBEsol single point, in our DFT code, 3 runs (105 to 135 atoms): 65 to 79 s each on one H100.", "RPBE single point, in our DFT code, 3 runs (105 to 135 atoms): 67 to 78 s each on one H100.", "r²SCAN relaxation of one of the parted halves, in our DFT code, 2 runs (105 atoms): 30 s each on one H100.", "r²SCAN single point, in our DFT code, in which at least one calculation stopped for want of memory, 2 runs: 1,125 to 1,556 s each on 16 vCPUs (AMD EPYC, Intel Xeon).", "PBEsol single point, in our DFT code, in which at least one calculation stopped for want of memory, 2 runs: 291 to 312 s each on 16 vCPUs (AMD EPYC).", "RPBE single point, in our DFT code, in which at least one calculation stopped for want of memory, 2 runs: 405 to 579 s each on 16 vCPUs (AMD EPYC 9755, Intel Xeon).", "r²SCAN transmission in our DFT code (195 atoms): 96 s on one H100.", "PBEsol transmission in our DFT code (195 atoms): 91 s on one H100.", "LAK transmission in our DFT code (195 atoms): 117 s on one H100."]}